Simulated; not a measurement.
{"material": "amorphous Al₀.₅Si₀.₅N₁.₁₇ on monolayer MoTe₂", "family": "amorphous insulators on monolayer channels", "design": {"channel": "MoTe2", "host": "Al", "guest": "Si", "share": 0.5, "nitrogen": 1}, "what": "one periodic stack of amorphous Al₀.₅Si₀.₅N₁.₁₇ and monolayer MoTe₂, with two interfaces", "formula": "Al43Mo12H8N103Si43Te24", "method": "A stack is periodic, with one perfect trigonal prismatic sheet of 12 formula units between the two faces of a film of the insulator. The film was melted and quenched alone by the learned potential PET-MAD, with every mass set to 25 u, and four hydrogens on each face, which extra anions balance (two H₂O in an oxide). Restraints kept it within 21 Å, the anions apart, and each hydrogen on an anion near its face. That potential, with D3's dispersion, laid the sheet on the film and set the stack's height. Then r²SCAN+rVV10 relaxed its atoms for up to about eight steps at Γ, and r²SCAN at one other k-point lined up the sheet and the film's middle by the potentials at their atoms. The insulator's edges are medians over 5 cells of the glass alone, which PET-MAD quenched and r²SCAN relaxed. They are from PBE0 with 1/ε∞ of exact exchange, in one snapshot of PET-MAD's zero-point and 300 K vibrations. The sheet is cut from the 2H crystal, as r²SCAN+rVV10 relaxes that. Its edges are the free sheet's in HSE06, each moved as spin–orbit coupling moves r²SCAN's. The code is our DFT code, but for the crystal, the spin–orbit shifts and the glass's ε∞, which are VASP's.", "check_against_measurements": {"summary": "This method failed its check, against 20 barriers for holes by photoemission on MoS₂ and WS₂ of one or more layers. A change of insulator was 1.31 eV off (root mean square), where 0.5 was allowed and predicting no change gives 1.28. The values were 1.0 eV off, and the worst, one each of TiO₂ and ZnO, 2.5 eV. Three changes of channel on silica were 0.95 eV off, against 0.57. Six conduction edges by internal photoemission were from 0.4 eV too low to 1.4 eV too high. These figures are from before hydrogen was tethered to the anions in the melt. The channel's gap, which the barrier for electrons subtracts, is unchecked, as are the density, the permittivity and the bonds.", "properties": {}}, "caveats": ["The barriers rest on the dipoles of the film's faces, which the potential and the assumed amount of hydrogen set, and the standard errors leave that out. The potential feels no long-range field, and nothing keeps a film unpolarised. So a stack's barriers are for the film's middle, between faces whose own can differ by 2 eV. An insulator that is grown on a sheet may meet it quite differently, and its screening of the sheet's gap isn't included.", "A stack has a gap if r²SCAN gives it over 0.3 eV at its one k-point. The others are averaged in, and the mean is unsound if they are the majority.", "By our own rule, a cell is partly crystallised if its cations' strongest Bragg peak is over half a perfect crystal's. Glassy ones have 0.15 to 0.4 of it, and some lie between.", "The hybrid's gaps of these glasses can miss those of real films by about 2 eV either way. Silica's is 9.9 eV against a measured 8.9 (Afanas'ev and Stesmans, 2000).", "The quick quench leaves defects in some films, such as molecules of water, or silicon with under four anions."], "this_stack": {"electron_barrier_ev": 1.376, "hole_barrier_ev": 1.514, "r2scan_gap_at_one_k_point_ev": 1.23}, "mean_of_all_stacks": {"electron_barrier_ev": 1.629, "hole_barrier_ev": 1.261, "percent_with_a_gap": 62.5}, "partly_crystallised": false, "strongest_bragg_peak_of_the_cations": 0.199, "closest_pair_across_without_hydrogen": {"atoms": "Te–N", "angstrom": 2.77}, "hydrogens_on_no_anion": 0, "oxygens_with_two_or_more_hydrogens": 0, "silicons_with_under_four_anions": 5, "quench_ps": 13.8, "structure_from_learned_potential": {"lattice_angstrom": [[12.271, 0.0, 0.0], [-6.135, 10.627, 0.0], [0.0, 0.0, 26.22]], "sites_fractional": [["Mo", 0.1623, 0.6628, 0.0656], ["Te", 0.8288, 0.3338, 0.0016], ["Te", 0.8299, 0.3299, 0.1357], ["Mo", 0.3284, 0.9965, 0.0667], ["Te", 0.9935, 0.6622, 0.9985], ["Te", 0.9973, 0.664, 0.1358], ["Mo", 0.1616, 0.1605, 0.0651], ["Te", 0.8287, 0.826, 0.9955], ["Te", 0.8248, 0.8287, 0.134], ["Mo", 0.3296, 0.4962, 0.0628], ["Te", 0.9942, 0.1621, 0.9961], ["Te", 0.9887, 0.1571, 0.1295], ["Mo", 0.4953, 0.8299, 0.0641], ["Te", 0.1607, 0.4964, 0.9959], ["Te", 0.1657, 0.4966, 0.1329], ["Mo", 0.4975, 0.33, 0.0655], ["Te", 0.1588, 0.9902, 0.9987], ["Te", 0.162, 0.9979, 0.1357], ["Mo", 0.6616, 0.6622, 0.0642], ["Te", 0.3308, 0.3263, 0.9966], ["Te", 0.3276, 0.3294, 0.1326], ["Mo", 0.8224, 0.9905, 0.0626], ["Te", 0.4968, 0.6637, 0.9944], ["Te", 0.4938, 0.6613, 0.1317], ["Mo", 0.6615, 0.162, 0.0667], ["Te", 0.3268, 0.8293, 0.997], ["Te", 0.3297, 0.8292, 0.1341], ["Mo", 0.8282, 0.4988, 0.0681], ["Te", 0.4952, 0.1612, 0.9976], ["Te", 0.4953, 0.1642, 0.1347], ["Mo", 0.9934, 0.8289, 0.0673], ["Te", 0.664, 0.4958, 0.9964], ["Te", 0.6596, 0.4974, 0.1348], ["Mo", 0.9966, 0.3313, 0.0658], ["Te", 0.6596, 0.9972, 0.9951], ["Te", 0.6613, 0.9937, 0.1337], ["Al", 0.5005, 0.6008, 0.8654], ["N", 0.7904, 0.4931, 0.5043], ["N", 0.8834, 0.1262, 0.6395], ["N", 0.3066, 0.2029, 0.6087], ["Al", 0.3952, 0.0926, 0.8547], ["N", 0.315, 0.8397, 0.2956], ["N", 0.661, 0.6464, 0.8601], ["N", 0.3574, 0.4552, 0.5627], ["N", 0.516, 0.1662, 0.6263], ["N", 0.9855, 0.3905, 0.5116], ["Si", 0.1718, 0.3412, 0.2568], ["Si", 0.6301, 0.8727, 0.6012], ["N", 0.2838, 0.4973, 0.7718], ["Al", 0.3637, 0.7356, 0.5587], ["N", 0.9749, 0.9886, 0.2553], ["N", 0.2954, 0.0655, 0.8002], ["Al", 0.52, 0.5873, 0.5687], ["Al", 0.8799, 0.9158, 0.3105], ["N", 0.4623, 0.0607, 0.3623], ["N", 0.1316, 0.2157, 0.2193], ["Si", 0.832, 0.7235, 0.7231], ["N", 0.0929, 0.4176, 0.2421], ["N", 0.3002, 0.8495, 0.5758], ["Al", 0.0137, 0.4229, 0.7321], ["Al", 0.4197, 0.8545, 0.7265], ["Si", 0.6272, 0.8227, 0.7273], ["Al", 0.0199, 0.2709, 0.4785], ["Al", 0.6148, 0.3711, 0.7976], ["Si", 0.7424, 0.7444, 0.548], ["Al", 0.1105, 0.3999, 0.3562], ["N", 0.2172, 0.0571, 0.7049], ["N", 0.8839, 0.7696, 0.525], ["N", 0.5244, 0.2747, 0.8586], ["N", 0.424, 0.6894, 0.2684], ["Al", 0.7852, 0.916, 0.4117], ["N", 0.7287, 0.191, 0.3686], ["Al", 0.6268, 0.4593, 0.356], ["N", 0.8427, 0.6729, 0.7836], ["N", 0.2536, 0.5347, 0.6518], ["N", 0.0774, 0.9146, 0.4569], ["N", 0.3386, 0.3522, 0.3938], ["Si", 0.8466, 0.3145, 0.8243], ["N", 0.4703, 0.0828, 0.2591], ["N", 0.5846, 0.4926, 0.7695], ["N", 0.9643, 0.3914, 0.3314], ["N", 0.8163, 0.6178, 0.679], ["Si", 0.6516, 0.628, 0.4484], ["N", 0.4872, 0.0897, 0.5272], ["N", 0.1244, 0.3149, 0.5932], ["N", 0.6181, 0.6474, 0.5079], ["N", 0.1166, 0.27, 0.3212], ["N", 0.13, 0.5901, 0.7291], ["N", 0.9422, 0.6704, 0.4336], ["Al", 0.1238, 0.7889, 0.4528], ["Si", 0.0943, 0.9577, 0.3932], ["Si", 0.3837, 0.9324, 0.5218], ["Al", 0.1154, 0.7549, 0.5859], ["Si", 0.897, 0.5331, 0.6556], ["Si", 0.283, 0.9958, 0.7444], ["Al", 0.0924, 0.5588, 0.5058], ["N", 0.7257, 0.7707, 0.7527], ["Si", 0.2327, 0.4696, 0.5915], ["N", 0.696, 0.7413, 0.4044], ["N", 0.72, 0.1844, 0.7932], ["N", 0.0832, 0.117, 0.6538], ["Al", 0.2654, 0.3818, 0.8178], ["Si", 0.2428, 0.1917, 0.6756], ["Si", 0.2554, 0.2404, 0.4392], ["Al", 0.0135, 0.1549, 0.3723], ["N", 0.554, 0.3303, 0.5465], ["N", 0.0562, 0.689, 0.5217], ["Si", 0.1751, 0.096, 0.8226], ["N", 0.9957, 0.2842, 0.4092], ["N", 0.6243, 0.0152, 0.6014], ["N", 0.7323, 0.2623, 0.5606], ["N", 0.4816, 0.0041, 0.8604], ["Si", 0.1754, 0.6284, 0.6691], ["N", 0.5034, 0.574, 0.3454], ["Al", 0.5056, 0.3905, 0.7135], ["N", 0.8666, 0.1468, 0.514], ["Al", 0.4317, 0.1705, 0.3058], ["N", 0.5784, 0.2823, 0.7349], ["Al", 0.7529, 0.0874, 0.3225], ["Al", 0.3979, 0.3084, 0.886], ["Si", 0.8584, 0.2692, 0.5341], ["Si", 0.7825, 0.9892, 0.5029], ["N", 0.1559, 0.8395, 0.7377], ["N", 0.7482, 0.6061, 0.3317], ["Al", 0.8961, 0.9266, 0.7768], ["N", 0.0549, 0.6208, 0.6329], ["Si", 0.38, 0.5508, 0.3048], ["Si", 0.9917, 0.5767, 0.4014], ["N", 0.318, 0.7701, 0.6675], ["Al", 0.9048, 0.0084, 0.6794], ["N", 0.0193, 0.6476, 0.3431], ["N", 0.9751, 0.3368, 0.7937], ["Si", 0.7194, 0.3983, 0.5552], ["N", 0.6953, 0.905, 0.6673], ["Al", 0.904, 0.7011, 0.3608], ["N", 0.8543, 0.4299, 0.4117], ["Si", 0.4781, 0.2823, 0.607], ["N", 0.2773, 0.1489, 0.2978], ["Si", 0.7254, 0.0742, 0.7553], ["Si", 0.4943, 0.2213, 0.4943], ["Si", 0.8726, 0.3132, 0.3829], ["N", 0.3443, 0.1918, 0.4764], ["N", 0.8523, 0.0259, 0.3551], ["N", 0.965, 0.8717, 0.3566], ["N", 0.3276, 0.4172, 0.2738], ["Si", 0.6991, 0.547, 0.6327], ["Al", 0.2214, 0.0289, 0.4912], ["Si", 0.5961, 0.2036, 0.3801], ["N", 0.0269, 0.9637, 0.8208], ["N", 0.7379, 0.8856, 0.5563], ["N", 0.3756, 0.4352, 0.87], ["Si", 0.7269, 0.4217, 0.4463], ["Al", 0.6409, 0.1292, 0.8559], ["Si", 0.4653, 0.9809, 0.3049], ["Si", 0.6684, 0.6828, 0.3418], ["Al", 0.2948, 0.6529, 0.4113], ["N", 0.4509, 0.7061, 0.8385], ["Al", 0.1665, 0.7857, 0.3314], ["Al", 0.0189, 0.2213, 0.7688], ["N", 0.1331, 0.613, 0.4347], ["Si", 0.1559, 0.7104, 0.7698], ["N", 0.1916, 0.3019, 0.4863], ["Si", 0.7323, 0.0698, 0.6513], ["Si", 0.9814, 0.925, 0.4999], ["N", 0.9445, 0.8804, 0.7075], ["Al", 0.4059, 0.6823, 0.6591], ["N", 0.7958, 0.4252, 0.8069], ["Si", 0.9043, 0.5834, 0.8025], ["Si", 0.5181, 0.8615, 0.4529], ["N", 0.0514, 0.6484, 0.8171], ["Al", 0.5876, 0.8248, 0.2849], ["N", 0.0729, 0.3133, 0.7035], ["N", 0.41, 0.8222, 0.4069], ["Al", 0.1483, 0.0389, 0.604], ["N", 0.4905, 0.7265, 0.598], ["Al", 0.4592, 0.859, 0.8299], ["Al", 0.232, 0.2695, 0.5566], ["Al", 0.7439, 0.3082, 0.7331], ["N", 0.6723, 0.9429, 0.4529], ["Si", 0.9085, 0.6504, 0.4989], ["N", 0.6452, 0.496, 0.4264], ["Al", 0.2487, 0.4211, 0.7088], ["N", 0.7097, 0.7961, 0.2978], ["Si", 0.6832, 0.6321, 0.7997], ["Al", 0.5385, 0.1449, 0.694], ["N", 0.6081, 0.2622, 0.4459], ["Al", 0.2989, 0.4811, 0.4992], ["N", 0.1388, 0.8909, 0.6311], ["N", 0.7882, 0.2466, 0.8825], ["N", 0.4571, 0.8473, 0.5107], ["N", 0.2683, 0.1395, 0.8828], ["N", 0.5509, 0.418, 0.6447], ["N", 0.8876, 0.9659, 0.4696], ["N", 0.1518, 0.2173, 0.8037], ["N", 0.6944, 0.1371, 0.6995], ["Si", 0.589, 0.1285, 0.5785], ["N", 0.2335, 0.5709, 0.5424], ["N", 0.6758, 0.6539, 0.6014], ["Al", 0.352, 0.9402, 0.4067], ["N", 0.3207, 0.7706, 0.783], ["Si", 0.3866, 0.5065, 0.3938], ["N", 0.3301, 0.3292, 0.7052], ["N", 0.5654, 0.299, 0.3407], ["N", 0.2787, 0.54, 0.356], ["N", 0.289, 0.9243, 0.4743], ["N", 0.3822, 0.5815, 0.4467], ["Si", 0.9604, 0.3327, 0.2741], ["N", 0.4027, 0.9935, 0.7097], ["Si", 0.0383, 0.2327, 0.6446], ["N", 0.5933, 0.9637, 0.3019], ["N", 0.1939, 0.8933, 0.3827], ["Si", 0.3708, 0.6514, 0.7822], ["N", 0.8806, 0.4202, 0.6972], ["N", 0.7887, 0.4889, 0.6058], ["N", 0.1382, 0.1192, 0.401], ["N", 0.8683, 0.0583, 0.7519], ["Al", 0.1459, 0.0934, 0.255], ["N", 0.4711, 0.7102, 0.723], ["N", 0.8584, 0.1781, 0.2641], ["Si", 0.0956, 0.9025, 0.6941], ["Al", 0.3137, 0.9109, 0.6435], ["Al", 0.2726, 0.278, 0.3296], ["N", 0.1062, 0.0345, 0.5389], ["Al", 0.9595, 0.121, 0.2362], ["N", 0.5963, 0.9255, 0.7645], ["H", 0.5561, 0.1293, 0.2424], ["H", 0.2997, 0.8422, 0.2574], ["H", 0.3652, 0.7269, 0.2779], ["H", 0.4107, 0.6664, 0.2305], ["H", 0.0277, 0.8825, 0.8283], ["H", 0.2135, 0.1085, 0.9146], ["H", 0.5935, 0.3033, 0.8858], ["H", 0.8238, 0.2823, 0.917]]}, "structure_after_r2scan": {"lattice_angstrom": [[12.271, 0.0, 0.0], [-6.135, 10.627, 0.0], [0.0, 0.0, 26.22]], "sites_fractional": [["Mo", 0.2116, 0.6077, 0.0619], ["Te", 0.8892, 0.2824, 0.998], ["Te", 0.8859, 0.2803, 0.1292], ["Mo", 0.3831, 0.9527, 0.0622], ["Te", 0.0493, 0.6126, 0.9926], ["Te", 0.0511, 0.6151, 0.1321], ["Mo", 0.2133, 0.1066, 0.0601], ["Te", 0.8828, 0.7748, 0.9915], ["Te", 0.8808, 0.7784, 0.1281], ["Mo", 0.384, 0.4546, 0.0606], ["Te", 0.0473, 0.1116, 0.9923], ["Te", 0.0423, 0.1038, 0.1258], ["Mo", 0.5535, 0.782, 0.0606], ["Te", 0.2169, 0.4483, 0.9911], ["Te", 0.2203, 0.4473, 0.1319], ["Mo", 0.5584, 0.2819, 0.0626], ["Te", 0.2173, 0.9436, 0.9917], ["Te", 0.2165, 0.948, 0.1318], ["Mo", 0.7124, 0.609, 0.0606], ["Te", 0.3899, 0.2848, 0.9968], ["Te", 0.3825, 0.2804, 0.1279], ["Mo", 0.8746, 0.9405, 0.0577], ["Te", 0.5499, 0.6164, 0.9914], ["Te", 0.55, 0.6154, 0.1303], ["Mo", 0.7142, 0.1076, 0.0614], ["Te", 0.3806, 0.7808, 0.9946], ["Te", 0.3831, 0.7805, 0.128], ["Mo", 0.8835, 0.4526, 0.0631], ["Te", 0.5517, 0.1146, 0.9934], ["Te", 0.5537, 0.1141, 0.1314], ["Mo", 0.054, 0.7809, 0.0616], ["Te", 0.7187, 0.4471, 0.9924], ["Te", 0.7166, 0.4489, 0.1324], ["Mo", 0.0598, 0.2832, 0.0622], ["Te", 0.7121, 0.9454, 0.9893], ["Te", 0.7173, 0.9444, 0.1305], ["Al", 0.4937, 0.6028, 0.8665], ["N", 0.781, 0.5024, 0.5052], ["N", 0.8736, 0.1342, 0.6412], ["N", 0.2972, 0.2106, 0.6099], ["Al", 0.3752, 0.0866, 0.8567], ["N", 0.3042, 0.8544, 0.2951], ["N", 0.6555, 0.6519, 0.8609], ["N", 0.3477, 0.4628, 0.5632], ["N", 0.5094, 0.1775, 0.6275], ["N", 0.9763, 0.3994, 0.5121], ["Si", 0.1608, 0.3557, 0.2559], ["Si", 0.6198, 0.8805, 0.602], ["N", 0.2746, 0.5015, 0.774], ["Al", 0.3535, 0.7436, 0.5598], ["N", 0.9683, 0.0027, 0.2568], ["N", 0.2843, 0.0714, 0.8008], ["Al", 0.5104, 0.5944, 0.5689], ["Al", 0.8708, 0.9271, 0.3112], ["N", 0.4514, 0.0724, 0.3624], ["N", 0.1189, 0.2295, 0.218], ["Si", 0.8233, 0.7328, 0.7238], ["N", 0.0803, 0.4307, 0.2424], ["N", 0.29, 0.8568, 0.577], ["Al", 0.0019, 0.4285, 0.7332], ["Al", 0.4093, 0.8593, 0.7279], ["Si", 0.6164, 0.8291, 0.7286], ["Al", 0.0109, 0.2798, 0.4785], ["Al", 0.6037, 0.377, 0.7984], ["Si", 0.7326, 0.7534, 0.5484], ["Al", 0.0985, 0.4095, 0.3559], ["N", 0.208, 0.0632, 0.7055], ["N", 0.8752, 0.7799, 0.5261], ["N", 0.5189, 0.2724, 0.8596], ["N", 0.4112, 0.7042, 0.2675], ["Al", 0.775, 0.9272, 0.4121], ["N", 0.7188, 0.1993, 0.3699], ["Al", 0.6289, 0.4704, 0.3567], ["N", 0.8338, 0.6797, 0.7835], ["N", 0.244, 0.5404, 0.6532], ["N", 0.0683, 0.9249, 0.458], ["N", 0.3292, 0.3656, 0.3938], ["Si", 0.8339, 0.3217, 0.8256], ["N", 0.4598, 0.0976, 0.2595], ["N", 0.5741, 0.499, 0.7705], ["N", 0.9511, 0.3995, 0.3318], ["N", 0.808, 0.6273, 0.6795], ["Si", 0.6437, 0.639, 0.4483], ["N", 0.477, 0.0981, 0.5284], ["N", 0.115, 0.3223, 0.5945], ["N", 0.6092, 0.6554, 0.5082], ["N", 0.1076, 0.282, 0.3207], ["N", 0.1195, 0.5953, 0.7301], ["N", 0.9319, 0.6813, 0.4343], ["Al", 0.1145, 0.7986, 0.4529], ["Si", 0.0845, 0.9684, 0.3941], ["Si", 0.3728, 0.9405, 0.5227], ["Al", 0.1041, 0.7613, 0.5869], ["Si", 0.8869, 0.54, 0.6566], ["Si", 0.274, 0.0024, 0.745], ["Al", 0.0823, 0.5679, 0.5066], ["N", 0.7158, 0.7773, 0.7535], ["Si", 0.2235, 0.477, 0.5925], ["N", 0.6859, 0.752, 0.4047], ["N", 0.7078, 0.1902, 0.7957], ["N", 0.0738, 0.1247, 0.655], ["Al", 0.2604, 0.385, 0.819], ["Si", 0.2334, 0.1984, 0.6764], ["Si", 0.246, 0.2515, 0.4387], ["Al", 0.0049, 0.1657, 0.3718], ["N", 0.5444, 0.3391, 0.5476], ["N", 0.0458, 0.6976, 0.5226], ["Si", 0.1634, 0.1002, 0.8237], ["N", 0.9863, 0.2947, 0.4093], ["N", 0.6139, 0.0235, 0.6029], ["N", 0.7228, 0.2709, 0.5611], ["N", 0.4682, 0.0068, 0.8611], ["Si", 0.1657, 0.6343, 0.6702], ["N", 0.4907, 0.5939, 0.3453], ["Al", 0.4956, 0.3969, 0.7145], ["N", 0.858, 0.1561, 0.5148], ["Al", 0.4236, 0.1849, 0.3069], ["N", 0.5673, 0.2884, 0.7358], ["Al", 0.7432, 0.0976, 0.3227], ["Al", 0.3902, 0.3069, 0.8899], ["Si", 0.8491, 0.2782, 0.5344], ["Si", 0.7726, 0.9984, 0.5037], ["N", 0.1467, 0.8458, 0.7382], ["N", 0.7389, 0.6186, 0.3313], ["Al", 0.8853, 0.9338, 0.7779], ["N", 0.0451, 0.627, 0.6339], ["Si", 0.3673, 0.5667, 0.3045], ["Si", 0.9812, 0.5876, 0.4019], ["N", 0.3079, 0.7759, 0.6688], ["Al", 0.8952, 0.0167, 0.6808], ["N", 0.0087, 0.6581, 0.3436], ["N", 0.9625, 0.3424, 0.795], ["Si", 0.7097, 0.4069, 0.5559], ["N", 0.6846, 0.9129, 0.6686], ["Al", 0.8946, 0.713, 0.3613], ["N", 0.8441, 0.44, 0.4123], ["Si", 0.469, 0.2912, 0.6081], ["N", 0.2712, 0.1678, 0.2982], ["Si", 0.714, 0.0808, 0.7577], ["Si", 0.4845, 0.2302, 0.4951], ["Si", 0.8623, 0.3221, 0.3841], ["N", 0.335, 0.202, 0.4765], ["N", 0.8426, 0.0368, 0.3557], ["N", 0.9558, 0.8827, 0.3574], ["N", 0.3166, 0.433, 0.2736], ["Si", 0.6895, 0.5559, 0.6336], ["Al", 0.2125, 0.0393, 0.4919], ["Si", 0.5871, 0.213, 0.3808], ["N", 0.0148, 0.9686, 0.8218], ["N", 0.7278, 0.8944, 0.5571], ["N", 0.371, 0.4347, 0.8711], ["Si", 0.7172, 0.4308, 0.4474], ["Al", 0.6181, 0.1509, 0.8576], ["Si", 0.4556, 0.9942, 0.3043], ["Si", 0.6568, 0.6939, 0.3417], ["Al", 0.2831, 0.6638, 0.4122], ["N", 0.445, 0.71, 0.8394], ["Al", 0.1551, 0.797, 0.331], ["Al", 0.0085, 0.2283, 0.7706], ["N", 0.1224, 0.6255, 0.4358], ["Si", 0.1469, 0.7159, 0.7706], ["N", 0.1823, 0.3121, 0.4866], ["Si", 0.7222, 0.0774, 0.6529], ["Si", 0.972, 0.9354, 0.5007], ["N", 0.9353, 0.8896, 0.7086], ["Al", 0.3958, 0.6887, 0.6599], ["N", 0.7848, 0.4325, 0.8058], ["Si", 0.8941, 0.59, 0.8029], ["Si", 0.5071, 0.8684, 0.4535], ["N", 0.0409, 0.6543, 0.8178], ["Al", 0.5768, 0.8356, 0.2854], ["N", 0.0624, 0.3202, 0.7051], ["N", 0.4002, 0.833, 0.4071], ["Al", 0.1389, 0.0465, 0.6048], ["N", 0.4803, 0.7345, 0.5989], ["Al", 0.4533, 0.8644, 0.8311], ["Al", 0.2198, 0.2746, 0.5561], ["Al", 0.7333, 0.3156, 0.7345], ["N", 0.6615, 0.9522, 0.4541], ["Si", 0.8988, 0.6603, 0.4996], ["N", 0.6376, 0.5068, 0.4268], ["Al", 0.2379, 0.4276, 0.7105], ["N", 0.7005, 0.8083, 0.2979], ["Si", 0.6745, 0.6386, 0.8], ["Al", 0.5288, 0.1517, 0.6949], ["N", 0.5983, 0.2714, 0.4469], ["Al", 0.2894, 0.4908, 0.4999], ["N", 0.1272, 0.8971, 0.6317], ["N", 0.77, 0.2653, 0.8845], ["N", 0.445, 0.8544, 0.5112], ["N", 0.2558, 0.139, 0.8838], ["N", 0.5409, 0.4272, 0.6457], ["N", 0.8766, 0.9739, 0.4703], ["N", 0.1406, 0.2221, 0.8052], ["N", 0.6844, 0.1442, 0.7015], ["Si", 0.5795, 0.1378, 0.5794], ["N", 0.2231, 0.5789, 0.5436], ["N", 0.6663, 0.6624, 0.602], ["Al", 0.3426, 0.9508, 0.407], ["N", 0.311, 0.7744, 0.7844], ["Si", 0.3757, 0.5201, 0.3936], ["N", 0.3196, 0.3356, 0.7064], ["N", 0.5607, 0.3106, 0.3412], ["N", 0.2651, 0.5514, 0.3564], ["N", 0.2796, 0.9346, 0.4751], ["N", 0.3708, 0.5929, 0.4474], ["Si", 0.9485, 0.3426, 0.2743], ["N", 0.3933, 0.999, 0.7104], ["Si", 0.029, 0.2403, 0.6459], ["N", 0.583, 0.9755, 0.3016], ["N", 0.1837, 0.9028, 0.3835], ["Si", 0.3621, 0.6556, 0.7839], ["N", 0.8692, 0.4266, 0.6982], ["N", 0.7782, 0.4962, 0.6071], ["N", 0.1275, 0.1295, 0.402], ["N", 0.8572, 0.0655, 0.7539], ["Al", 0.1376, 0.1126, 0.2569], ["N", 0.461, 0.7154, 0.7239], ["N", 0.8483, 0.1877, 0.2643], ["Si", 0.0856, 0.9092, 0.695], ["Al", 0.3017, 0.9154, 0.6448], ["Al", 0.2683, 0.2988, 0.3283], ["N", 0.0981, 0.0478, 0.5398], ["Al", 0.9474, 0.13, 0.2348], ["N", 0.5854, 0.9313, 0.7659], ["H", 0.5424, 0.1431, 0.2404], ["H", 0.2885, 0.8608, 0.2571], ["H", 0.3554, 0.7451, 0.2775], ["H", 0.3954, 0.6813, 0.2297], ["H", 0.0138, 0.8868, 0.8301], ["H", 0.2027, 0.1118, 0.9161], ["H", 0.5871, 0.3137, 0.8875], ["H", 0.8, 0.3147, 0.917]]}, "definitions": "The barrier for holes is the channel's valence edge less the insulator's, and that for electrons is the insulator's conduction edge less the channel's. By our own rule, the glass's valence edge passes over one filled level for every 20 anions, which in oxides usually puts it 0.2 to 0.7 eV under the highest, and with nitrogen can put it further. Its conduction edge passes over up to as many empty levels that are spread over fewer than ten atoms.", "run_times": ["r²SCAN and HSE06 on the channel in our DFT code, 2 runs (3 to 12 atoms): 17 to 235 s each on 16 vCPUs (AMD EPYC, Intel Xeon).", "melt, quench and vibrations of the glass with PET-MAD, 6 runs (130 atoms): 1,259 to 3,785 s each on 4 vCPUs (AMD EPYC, Intel Xeon).", "r²SCAN relaxation of the glass in our DFT code, 5 runs (130 atoms): 117 to 394 s each on 16 vCPUs (AMD EPYC, Intel Xeon).", "levels of the glass in our DFT code, once with HSE06 and twice with dielectric-dependent PBE0, 5 runs (130 atoms): 137 to 277 s each on 16 vCPUs (AMD EPYC, Intel Xeon).", "r²SCAN relaxation of the glass in our DFT code, with no result: 255 s on 16 vCPUs (Intel Xeon).", "melt and quench of the film with PET-MAD, 16 runs (197 atoms): 2,802 to 4,890 s each on 4 vCPUs (AMD EPYC).", "relaxation of the sheet on the film with PET-MAD and D3, 16 runs (233 atoms): 451 to 1,094 s each on 4 vCPUs (AMD EPYC).", "r²SCAN+rVV10 relaxation of the stack in our DFT code, 16 runs (233 atoms): 116 to 344 s each on 16 vCPUs (AMD EPYC, Intel Xeon)."]}